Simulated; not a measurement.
{"formula": "KNaTiO3", "space_group": "C2/c", "property": "Seebeck coefficient against doping and temperature", "of": {"carriers": "electrons"}, "method": {"name": "Boltzmann equation at a constant relaxation time, on HSE06's bands with spin–orbit coupling, as our own script fitted them to its levels and r²SCAN's", "program": "The DFT code and BoltzTraP2 26.3.1", "known_error": "In our only tests with gaps over 1 eV in r²SCAN, on three oxides and TiCoSb, whose gaps reach 2.2 eV, it fell short of all 14 measured coefficients, typically by a third."}, "notes": ["BoltzTraP2 interpolated the bands from 179 k-points that symmetry leaves distinct, and misses further points near the edges by about 1 meV.", "Each mass is that of one parabolic band with as many electrons and the same conductivity or Seebeck coefficient.", "While one sign of carrier conducts, the coefficient depends on how the relaxation time changes with energy, and not on its length. The second set of values has scattering in proportion to the density of states, which in doped crystals missed measurements by more, nearly always falling short, and sometimes had the wrong sign.", "Doping only moves the Fermi level in the static crystal's bands, which is crude at 10²¹ per cm³. Phonon drag and polarons are left out, and whether the crystal can be so doped or so heated isn't calculated.", "The remaining notes are on the crystal's structure and ground state.", "In a wide-gap oxide of Ti, V, Nb, Ta, Mo or W, the gap in r²SCAN is typically 0 to 15% below the measured edge of absorption, by our tests."], "caution": "Some of these results are doubtful; see the notes after them.", "values": {"net_doping_per_cm3": [1e+18, 1e+19, 1e+20, 1e+21], "seebeck_coefficient_microvolt_per_K": {"300 K": [-705, -507, -312, -138], "600 K": [-788, -590, -392, -199], "900 K": [-818, -620, -422, -223]}, "seebeck_coefficient_with_scattering_by_density_of_states_microvolt_per_K": {"300 K": [-630, -432, -240, -94], "600 K": [-755, -557, -361, -185], "900 K": [-810, -612, -414, -224]}, "seebeck_coefficient_by_axis_microvolt_per_K": {"best conducting": {"300 K": [-735, -537, -342, -166], "600 K": [-817, -618, -420, -224], "900 K": [-839, -640, -442, -241]}, "second": {"300 K": [-684, -485, -289, -105], "600 K": [-743, -544, -346, -147], "900 K": [-770, -572, -373, -172]}, "third": {"300 K": [-634, -436, -239, -59], "600 K": [-720, -522, -324, -138], "900 K": [-773, -575, -377, -186]}}, "conductivity_over_relaxation_time_1e18_per_ohm_m_s": {"300 K": [0.0052, 0.052, 0.51, 4.4], "600 K": [0.004, 0.04, 0.4, 3.7], "900 K": [0.0034, 0.034, 0.34, 3.3]}, "conductivity_over_relaxation_time_by_axis_1e18_per_ohm_m_s": {"best conducting": {"300 K": [0.0076, 0.076, 0.76, 7.6], "600 K": [0.0076, 0.076, 0.76, 7.5], "900 K": [0.0073, 0.072, 0.72, 7.2]}, "second": {"300 K": [0.0068, 0.068, 0.66, 5.0], "600 K": [0.004, 0.04, 0.39, 3.2], "900 K": [0.0027, 0.027, 0.27, 2.3]}, "third": {"300 K": [0.0012, 0.011, 0.11, 0.54], "600 K": [0.00049, 0.0049, 0.047, 0.35], "900 K": [0.00032, 0.0032, 0.032, 0.27]}}, "fermi_level_above_the_conduction_band_bottom_eV": {"300 K": [-0.15, -0.09, -0.03, 0.05], "600 K": [-0.36, -0.24, -0.12, 0.02], "900 K": [-0.58, -0.4, -0.23, -0.03]}, "conductivity_mass_in_electron_masses": {"300 K": [5.4, 5.4, 5.5, 6.4], "600 K": [7.0, 7.0, 7.1, 7.6], "900 K": [8.2, 8.2, 8.3, 8.7]}, "seebeck_mass_in_electron_masses": {"300 K": [5.2, 5.2, 5.2, 5.4], "600 K": [4.9, 4.9, 4.9, 4.7], "900 K": [4.1, 4.1, 4.1, 3.9]}, "highest_power_factor_over_relaxation_time_1e10_W_per_m_K2_s": {"300 K": 8.5, "600 K": 15, "900 K": 16}, "doping_at_that_power_factor_per_cm3": {"300 K": 8e+20, "600 K": 1e+21, "900 K": 1e+21}, "seebeck_coefficient_at_that_power_factor_microvolt_per_K": {"300 K": -154, "600 K": -199, "900 K": -223}, "gap_of_these_bands_eV": 5.44}, "structure": {"cell": {"a": 5.763, "b": 10.953, "c": 5.457, "beta": 97.42}, "sites": [["K", "4e", 0, 0.237, 0.25], ["Na", "4e", 0, 0.9227, 0.25], ["Ti", "4e", 0, 0.5532, 0.25], ["O", "4e", 0, 0.7142, 0.25], ["O", "8f", 0.215, 0.4755, 0.4959]], "relaxed_in": "r²SCAN", "starting_structure": "a calculated one from the Materials Project"}, "ground_state": {"method": "r²SCAN", "program": "dft", "energy_above_hull_meV_per_atom": 0, "magnetic_order": "none"}, "notes_on_the_results": {"notes": ["The electrons are so heavy that they may hop rather than move in bands, which the calculation assumes.", "The bands are r²SCAN's, corrected by a fit to HSE06's own levels at 43 k-points. Near the edges the fit misses a point that is left out of it by about 5 meV, on average.", "The bands have a gap of 5.44 eV, against a gap of 4.14 eV in r²SCAN with spin–orbit coupling.", "Within 0.3 eV of their bottom, the conduction bands have minima at Γ (one valley).", "The values without an axis are for grains of all orientations side by side. In so low a symmetry the axes are the conductivity's principal ones, which are found anew at each doping and temperature. It can conduct under 5% as well along the third as it does at best, so the coefficient there is of little use.", "The highest power factor is sought among the dopings of 10¹⁷ to 10²¹ per cm³ that give the coefficient the carriers' own sign, and leave the Fermi level within 0.5 eV of the gap. At 600 and 900 K it is still rising at one of those limits."]}, "run_times": {"this_property": ["r²SCAN+SOC single point with band energies, 4 runs (12 atoms, 64 k-points): from 10 s (bands at 10 k-points) to 21 s (bands at 116 k-points) on 16 vCPUs (AMD EPYC), summing to 61 s.", "Gaussian-process model of a hybrid's correction to the bands, 3 runs: 1 s each on 4 vCPUs (Intel Xeon), summing to 3 s.", "HSE06+SOC single point with band energies, 2 runs (12 atoms, 3×3×3 k-mesh, light settings): 62 s (bands at 15 k-points) and 68 s (bands at 18 k-points) on 16 vCPUs (AMD EPYC).", "BoltzTraP2, band interpolation and Boltzmann transport (12 atoms, 12 bands, 179 irreducible k-points): 5 s on 4 vCPUs (Intel Xeon).", "BoltzTraP2, band interpolation and search for valleys (12 atoms, 12 bands, 179 irreducible k-points): 2 s on 4 vCPUs (Intel Xeon).", "Together these used 52 vCPU-minutes."]}}